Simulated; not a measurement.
{"formula": "ZrOsAs", "space_group": "P-62m", "property": "surface energy and work function", "of": {"face": "(0 0 0 1)", "terminations": ["Os3As2, with Zr3As at 1.99 Å beneath it as cut", "Zr3As, with Os3As2 at 1.99 Å beneath it as cut"]}, "method": {"name": "r²SCAN on a slab", "program": "dft", "known_error": "In our r²SCAN tests, work functions were 0.2 eV too low on average and up to 0.7 (37 faces of 16 crystals), and five elements' mean surface energies within 21% of measurement; compounds' are untested."}, "notes": ["The surface stress is rough: in our test on one face of a metal, it went from 0.8 to 1.9 N/m with the mesh and the thickness.", "The cut breaks 24.1 Zr–Os (2.97 to 3.12 Å), 16.0 Zr–As (2.80 Å) and 8.0 Os–As (2.56 Å) bonds per nm², for the two new faces together.", "The slab's two sides differ, so its energy and stress are their means, and any pair of numbers is in the order of the terminations.", "The slab is bare and stoichiometric. A learned potential (PET-OMat) chose its cut and starting positions, from which r²SCAN relaxed it, with its middle held. A reconstruction may have been missed, and no other thickness was tried.", "The values leave out spin–orbit coupling."], "structure": {"cell": {"a": 6.571, "c": 3.98}, "sites": [["Zr", "3f", 0.4193, 0, 0], ["Os", "3g", 0.7552, 0, 0.5], ["As", "1a", 0, 0, 0], ["As", "2d", "1/3", "2/3", 0.5]], "relaxed_in": "r²SCAN", "starting_structure": "a calculated one from the Materials Project", "slab": {"atoms": 27, "thickness_A": 11.9, "surface_cell": {"a": 6.57, "b": 6.57, "gamma": 120.0}}}, "values": {"mean_surface_energy_J_per_m2": 2.08, "work_function_eV": [5.03, 4.03], "mean_tensile_surface_stress_averaged_over_directions_N_per_m": 0.9, "outer_atoms_move_out_from_slab_middle_A": [{"Os": -0.28, "As": 0.31}, {"Zr": -0.2, "As": 0.31}]}, "ground_state": {"method": "r²SCAN", "program": "dft", "energy_above_hull_meV_per_atom": 171, "magnetic_order": "none"}, "run_times": {"this_property": ["The learned potential PET-OMat, first guess at the structure, which DFT may not use (9 atoms): 10 s on 4 vCPUs (AMD EPYC).", "The learned potential PET-OMat, screening and relaxations of candidate slabs, 3 runs (at most 112 atoms): from 24 s (1 face) to 5.9 min (11 faces) on 16 vCPUs (AMD EPYC), summing to 7.4 min.", "r²SCAN relaxation in a fixed cell, 3 runs (cell with vacuum): from 21 s (27 atoms, 36 k-points, 6 steps) to 2.7 min (54 atoms, 25 k-points, 8 steps) on 16 vCPUs (AMD EPYC), summing to 4.6 min.", "r²SCAN single point, 4 runs: from 21 s (27 atoms, 81 k-points, cell with vacuum) to 2.5 min (45 atoms, 64 k-points, cell with vacuum) on 16 vCPUs (AMD EPYC), summing to 5.6 min.", "r²SCAN single point, 2 runs (9 atoms): 34 s (1,377 k-points) and 2.7 min (1,664 k-points) on 4 vCPUs (AMD EPYC).", "Together these used 4.9 vCPU-hours.", "These runs were for 3 cuts of its faces together."]}}